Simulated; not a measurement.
{"material": "amorphous SiO₂/largely crystalline HfO₂ with an oxide layer of 75% Li and 25% Y", "family": "dipole layers between amorphous silica and largely crystalline hafnia", "design": {"dopant": "Y", "codopant": "Li", "share": 75}, "added_cations_1e14_per_cm2": {"Li": 5.44, "Y": 1.81}, "method": "Learned potentials made this structure. NEP89 quenched the two films, and PET-MAD relaxed them, and then, with every mass set to 25 u, melted the middle of the stack at 5000 K, held it at 3200 K for 4.5 ps, cooled it to 1400 K in 9 ps and then to 100 K, and relaxed it. r²SCAN at 500 eV (PAW, Γ point, dipole correction) then relaxed it for up to 12 steps, towards 0.12 eV/Å. Atoms tagged 0 stayed where the potentials put them, and those tagged 2 moved as one body. The undoped stacks' and crystalline oxides' values were calculated beforehand in the DFT code, with the same PAW files. A threshold shift is the vacuum step of a blank, which is the same stack with a layer of HfO₂, less this stack's.", "check_against_measurements": "This method missed its check: for six elements, differences between mean shifts were 0.32 V off, where 0.25 was allowed and predicting no change gives 0.44. That supports a large change's direction, and not its size. The other quantities are unchecked. No measured shift was compared for Li. Measured with Y alone, in other stacks: −0.14 V for 0.1 nm of its oxide, and −0.22 V for 0.7 nm (Zheng et al., IEEE Transactions on Electron Devices, 2022).", "limits": "There is no silicon channel, gate metal or fixed charge, and the layer was put at the interface by hand. The potentials have no explicit long-range electrostatics. PET-MAD's energies favour large dipoles more than r²SCAN's do, so it probably exaggerates differences between layers. The slab's free faces can set its gap. The melt's height is fixed by an assumed volume for each oxide, which the added thickness mostly repeats.", "note": "This is one small glass. Its step scatters from glass to glass by 0.6 to 1.2 V, depending on the layer, so only the mean of many is a prediction. A state's shares are as the DFT code divides it among the atoms, and another division would give other shares.", "zero_of_the_shifts": "The blank only adds HfO₂ to HfO₂, which should shift nothing, yet its vacuum step lies 0.26 ± 0.05 V from that of the stack with no layer, for an unknown cause. So the zero of these shifts is unsure by about that much, and those from the blank were mostly more negative than the measured ones.", "threshold_shift_of_all_cells_V": {"mean": -0.751, "standard_error": 0.082, "cells": 127, "mean_from_the_stack_with_no_layer": -0.49}, "r2SCAN": {"vacuum_step_hafnia_less_silica_eV": -1.742, "slab_gap_eV": 4.15, "highest_filled_state_shares": {"Si": 0.05, "O": 0.93, "Hf": 0.0, "Li": 0.02, "Y": 0.0}, "lowest_empty_state_shares": {"Si": 0.0, "O": 0.4, "Hf": 0.6, "Li": 0.0, "Y": 0.0}, "threshold_shift_V": -0.19, "largest_force_left_eV_per_angstrom": 0.069, "dopants": {"Li": {"effective_coordination_number": 2.89, "oxygen_bond_angstrom": 1.936, "share_of_its_oxygens_on_Si": 0.8, "share_of_its_oxygens_on_Hf": 0.47}, "Y": {"effective_coordination_number": 4.44, "oxygen_bond_angstrom": 2.202, "share_of_its_oxygens_on_Si": 0.7, "share_of_its_oxygens_on_Hf": 0.5}}, "Si_O_Si_bridges": 40, "oxygens_on_one_Si": 15, "O_O_bonds": 0}, "structure_from_the_learned_potentials": {"cell_angstrom": [10.5, 10.5, 28.0], "elements": "Si O O O O Si Si O O O Si O Si O O Si Si O Si Si O O O O O O O Si O O Si O O O O O O O Si O Si Si O O Si O Si O O O O Si O O O O Si O O O Si O O Si O O Si O O Si Si Si O Hf Hf O O O O O O O O Hf O Hf O O O O O Hf O Hf O Hf O O O O O Hf Hf O O Hf Hf O O O O O Hf Hf O O O O Hf Hf O O O O Hf Hf O O O O Hf Hf O O Hf Hf O Hf Hf O O O Hf O Li Li O Li O O O Y Li Li Li O Y O", "tags": "00000101101101110010101010110010110000110110010101101101111000011010010022122212111111222121212112212111221211122211112212211211122222211221221111111111111111", "positions_angstrom": [[2.89, 8.423, 5.833], [7.888, 6.806, 6.181], [8.286, 2.009, 7.159], [9.665, 8.575, 5.685], [4.387, 8.602, 5.257], [9.546, 2.646, 11.314], [6.776, 9.222, 8.714], [4.416, 3.984, 9.925], [2.366, 5.853, 11.081], [8.072, 8.752, 7.85], [8.652, 5.858, 14.483], [10.389, 6.133, 10.411], [1.938, 3.24, 6.9], [7.061, 10.44, 9.726], [8.406, 1.477, 11.356], [9.065, 5.35, 9.927], [1.843, 8.073, 8.374], [3.144, 2.26, 6.42], [9.424, 8.029, 12.543], [1.388, 6.0, 6.375], [5.867, 2.022, 10.603], [4.971, 0.527, 5.668], [9.676, 4.662, 14.914], [1.742, 9.541, 5.475], [0.581, 2.291, 10.87], [8.966, 5.626, 8.369], [7.69, 5.868, 10.562], [10.019, 3.16, 14.399], [0.643, 9.047, 7.833], [0.4, 2.81, 6.596], [1.221, 1.922, 9.406], [2.182, 4.626, 6.137], [8.334, 8.285, 11.352], [9.103, 3.777, 10.256], [7.006, 9.18, 5.422], [5.868, 2.868, 6.112], [1.496, 6.551, 7.906], [10.315, 5.756, 6.077], [7.077, 7.312, 10.951], [6.333, 7.981, 9.668], [8.16, 8.385, 6.256], [6.924, 0.865, 11.051], [0.54, 7.872, 12.154], [10.125, 0.452, 6.205], [8.85, 5.644, 6.746], [5.562, 1.026, 14.77], [0.329, 9.528, 6.295], [1.858, 8.073, 9.963], [4.987, 1.571, 8.171], [1.838, 0.394, 14.862], [3.8, 1.227, 12.697], [9.874, 1.693, 7.177], [2.472, 1.025, 9.535], [2.29, 7.946, 15.235], [2.157, 7.042, 5.397], [6.256, 0.179, 12.392], [3.783, 7.901, 14.447], [5.957, 6.96, 12.038], [9.355, 9.242, 13.584], [5.635, 9.435, 7.587], [4.702, 1.822, 6.579], [6.578, 3.609, 8.473], [3.113, 8.473, 7.45], [1.182, 6.944, 10.957], [9.042, 6.536, 13.063], [1.97, 3.516, 8.485], [4.888, 0.326, 13.418], [10.328, 1.296, 8.662], [8.047, 4.34, 6.282], [5.373, 2.84, 9.269], [7.188, 3.207, 7.004], [5.518, 9.542, 5.974], [3.652, 1.956, 20.915], [0.152, 0.486, 22.308], [2.005, 7.504, 17.296], [7.148, 1.955, 20.919], [5.397, 4.443, 22.685], [5.403, 6.884, 22.736], [3.676, 8.737, 17.284], [5.404, 9.692, 22.681], [8.859, 2.182, 15.06], [7.09, 3.058, 16.969], [7.16, 5.296, 14.486], [3.571, 10.181, 18.612], [0.185, 8.56, 17.047], [0.092, 4.365, 18.567], [0.149, 4.484, 20.728], [0.146, 7.207, 20.923], [0.157, 9.735, 20.724], [7.183, 8.137, 17.311], [1.904, 9.69, 22.679], [5.258, 7.39, 17.425], [3.649, 4.484, 20.729], [3.837, 4.328, 18.425], [0.15, 1.958, 20.922], [8.846, 1.836, 17.189], [5.745, 5.596, 18.156], [3.65, 7.205, 20.925], [8.898, 4.443, 22.683], [3.388, 6.158, 17.698], [7.154, 7.203, 20.916], [1.649, 1.605, 16.385], [7.11, 4.25, 18.626], [7.312, 0.457, 16.756], [1.904, 1.631, 22.731], [3.653, 0.485, 22.306], [5.377, 1.649, 16.718], [8.896, 6.888, 22.743], [4.14, 3.313, 16.781], [0.546, 6.101, 17.681], [8.88, 3.134, 19.041], [3.656, 9.73, 20.724], [7.15, 5.737, 22.312], [8.898, 3.073, 21.21], [3.535, 0.865, 16.875], [1.838, 8.581, 19.059], [8.969, 7.048, 15.534], [10.407, 0.48, 16.646], [7.149, 0.488, 22.31], [8.9, 8.323, 21.208], [5.421, 8.57, 19.117], [1.898, 4.44, 22.684], [8.904, 9.696, 22.676], [5.404, 3.212, 19.147], [0.131, 9.972, 18.604], [1.899, 8.321, 21.207], [8.674, 5.529, 18.35], [8.986, 8.526, 19.083], [1.74, 0.672, 18.529], [5.398, 1.636, 22.738], [5.399, 3.075, 21.21], [5.403, 8.321, 21.209], [1.894, 6.882, 22.737], [7.15, 9.733, 20.727], [0.145, 5.736, 22.313], [7.154, 9.818, 18.536], [1.974, 3.671, 18.997], [1.901, 3.073, 21.208], [3.647, 5.735, 22.315], [0.121, 2.983, 17.156], [8.898, 1.636, 22.737], [7.151, 4.481, 20.728], [9.091, 7.232, 17.472], [5.45, 0.542, 18.495], [7.577, 0.508, 14.687], [2.166, 1.649, 13.452], [8.883, 0.52, 18.776], [7.35, 3.601, 15.127], [5.019, 7.468, 15.444], [3.726, 6.654, 13.433], [4.274, 9.326, 13.778], [4.362, 5.532, 11.766], [3.671, 1.1, 10.866], [6.023, 6.666, 14.002], [2.726, 4.787, 9.473], [1.055, 2.776, 14.699], [0.471, 9.357, 14.966], [9.706, 3.201, 12.804]]}, "structure_after_r2SCAN": {"cell_angstrom": [10.5, 10.5, 28.0], "elements": "Si O O O O Si Si O O O Si O Si O O Si Si O Si Si O O O O O O O Si O O Si O O O O O O O Si O Si Si O O Si O Si O O O O Si O O O O Si O O O Si O O Si O O Si O O Si Si Si O Hf Hf O O O O O O O O Hf O Hf O O O O O Hf O Hf O Hf O O O O O Hf Hf O O Hf Hf O O O O O Hf Hf O O O O Hf Hf O O O O Hf Hf O O O O Hf Hf O O Hf Hf O Hf Hf O O O Hf O Li Li O Li O O O Y Li Li Li O Y O", "tags": "00000101101101110010101010110010110000110110010101101101111000011010010022122212111111222121212112212111221211122211112212211211122222211221221111111111111111", "positions_angstrom": [[2.89, 8.423, 5.833], [7.888, 6.806, 6.181], [8.286, 2.009, 7.159], [9.665, 8.575, 5.685], [4.387, 8.602, 5.257], [9.667, 2.646, 11.29], [6.776, 9.222, 8.714], [4.443, 3.935, 9.966], [2.448, 5.909, 11.081], [8.072, 8.752, 7.85], [9.231, 5.859, 14.568], [10.445, 6.184, 10.417], [1.938, 3.24, 6.9], [7.159, 10.476, 9.634], [8.534, 1.477, 11.291], [9.128, 5.389, 9.929], [1.843, 8.073, 8.374], [3.144, 2.26, 6.42], [9.515, 8.084, 12.598], [1.388, 6.0, 6.375], [5.987, 2.014, 10.595], [4.971, 0.527, 5.668], [10.319, 4.661, 14.724], [1.742, 9.541, 5.475], [0.69, 2.324, 10.81], [8.966, 5.626, 8.369], [7.77, 5.941, 10.569], [10.421, 3.078, 14.34], [0.643, 9.047, 7.833], [0.4, 2.81, 6.596], [1.267, 1.904, 9.347], [2.182, 4.626, 6.137], [8.457, 8.347, 11.389], [9.176, 3.832, 10.317], [7.006, 9.18, 5.422], [5.868, 2.868, 6.112], [1.496, 6.551, 7.906], [10.315, 5.756, 6.077], [7.187, 7.38, 11.009], [6.363, 8.04, 9.761], [8.16, 8.385, 6.256], [7.058, 0.854, 10.986], [0.638, 7.878, 12.223], [10.125, 0.452, 6.205], [8.85, 5.644, 6.746], [5.888, 0.82, 14.701], [0.329, 9.528, 6.295], [1.872, 8.113, 9.966], [4.987, 1.571, 8.171], [2.167, 0.104, 14.837], [4.016, 0.955, 12.646], [9.874, 1.693, 7.177], [2.488, 0.961, 9.453], [2.698, 7.784, 15.298], [2.157, 7.042, 5.397], [6.475, 0.051, 12.286], [4.143, 7.704, 14.445], [6.148, 6.976, 12.155], [9.482, 9.269, 13.683], [5.635, 9.435, 7.587], [4.702, 1.822, 6.579], [6.578, 3.609, 8.473], [3.113, 8.473, 7.45], [1.244, 6.973, 10.972], [9.097, 6.587, 13.116], [1.97, 3.516, 8.485], [5.167, 0.132, 13.368], [10.328, 1.296, 8.662], [8.047, 4.34, 6.282], [5.406, 2.81, 9.285], [7.188, 3.207, 7.004], [5.518, 9.542, 5.974], [4.156, 1.775, 20.901], [0.655, 0.304, 22.294], [2.5, 7.34, 17.322], [7.651, 1.774, 20.906], [5.9, 4.262, 22.671], [5.906, 6.703, 22.722], [4.194, 8.567, 17.292], [5.907, 9.511, 22.667], [9.262, 2.209, 15.113], [7.513, 2.84, 17.012], [7.777, 5.36, 14.984], [4.001, 10.028, 18.585], [0.695, 8.417, 17.114], [0.595, 4.166, 18.546], [0.652, 4.302, 20.714], [0.65, 7.026, 20.909], [0.66, 9.553, 20.71], [7.702, 7.934, 17.212], [2.408, 9.508, 22.665], [5.753, 7.184, 17.371], [4.153, 4.303, 20.716], [4.343, 4.152, 18.393], [0.653, 1.777, 20.908], [9.282, 1.67, 17.176], [6.222, 5.429, 18.203], [4.153, 7.023, 20.912], [9.401, 4.262, 22.67], [3.89, 5.977, 17.643], [7.658, 7.022, 20.903], [2.022, 1.368, 16.3], [7.585, 4.072, 18.62], [7.774, 0.258, 16.695], [2.407, 1.45, 22.718], [4.156, 0.304, 22.292], [5.817, 1.438, 16.647], [9.399, 6.706, 22.729], [4.703, 3.171, 16.755], [1.046, 5.959, 17.794], [9.376, 2.958, 19.037], [4.159, 9.548, 20.711], [7.654, 5.556, 22.298], [9.402, 2.892, 21.196], [3.943, 0.728, 16.845], [2.366, 8.447, 19.07], [9.872, 7.051, 15.478], [10.778, 0.292, 16.615], [7.652, 0.306, 22.297], [9.403, 8.142, 21.194], [5.981, 8.332, 19.089], [2.401, 4.258, 22.67], [9.407, 9.515, 22.662], [5.886, 3.031, 19.153], [0.577, 9.817, 18.613], [2.403, 8.139, 21.194], [9.156, 5.284, 18.148], [9.464, 8.312, 19.07], [2.162, 0.509, 18.484], [5.901, 1.455, 22.724], [5.902, 2.894, 21.196], [5.906, 8.14, 21.195], [2.397, 6.7, 22.724], [7.654, 9.552, 20.713], [0.649, 5.554, 22.3], [7.614, 9.618, 18.485], [2.475, 3.484, 18.975], [2.404, 2.892, 21.194], [4.15, 5.554, 22.301], [0.591, 2.81, 17.11], [9.401, 1.455, 22.723], [7.654, 4.3, 20.715], [9.597, 7.057, 17.464], [5.902, 0.326, 18.429], [8.077, 0.15, 14.593], [2.41, 1.324, 13.422], [9.313, 0.334, 18.776], [7.801, 3.562, 15.283], [5.41, 7.237, 15.384], [3.895, 6.474, 13.443], [4.623, 9.117, 13.759], [4.496, 5.619, 11.673], [3.673, 0.838, 10.818], [6.613, 6.536, 14.062], [2.72, 4.66, 9.62], [1.42, 2.538, 14.588], [0.769, 9.057, 14.967], [9.895, 3.098, 12.803]]}, "run_times": ["melt and quench of 2 cells with the learned potential PET-MAD, 64 runs (158 atoms): 1,985 to 5,179 s each on 4 vCPUs (AMD EPYC, Intel Xeon).", "r²SCAN relaxation, 127 runs (158 atoms): 90 to 595 s each on 16 vCPUs (AMD EPYC, Intel Xeon).", "HSE06 single point, 4 runs (158 atoms): 403 to 1,016 s each on 16 vCPUs (AMD EPYC, Intel Xeon)."]}